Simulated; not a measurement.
{"formula": "Fe7Ir", "space_group": "I4/mmm", "property": "optical response and colour of a metal", "method": {"name": "r²SCAN", "program": "dft", "known_error": "In our tests on 21 metals, its reflectance near 633 nm missed the measured one by 4 percentage points in the median, but by 19 to 28 in copper, TiN and AuAl₂, and in an earlier test by 38 in VN."}, "notes": ["The spectrum is that of independent particles, without local fields or spin–orbit coupling. The free electrons' damping isn't calculated, but taken as 0.1 eV. The transitions between bands are smeared by 0.1 eV, and their lifetimes, which would smooth peaks and dips, are left out.", "A reflectance is a flat surface's at normal incidence, and the colour is that of its mirror reflection in daylight. They and ε are means over polarisations. The film is free-standing and has that mean ε, and the sunlight is AM1.5G. The sphere is far smaller than the wavelength, and a value for a range is a mean over photon energy. The dip is the lowest clear local minimum from 390 to 750 nm, and its place is only rough.", "These are the figures of the magnetic order that is given, and can change much with that order. The plasma energy and colour can be far off if the moments are false.", "The lowest plasmon is taken as the first energy at which ε₁ rises through zero with an ε₂ under 2, or under 5 if that zero is sharp. The strongest peak of energy loss can lie far higher. Over 8 eV ε₁ often grazes zero, so the plasmon can be many eV wide, and another zero could have counted. Its energy hasn't been tested against measurement.", "The remaining notes are on the crystal's structure and ground state.", "The magnetic orders were compared without spin–orbit coupling, which is strong on Ir, and can change which is lowest.", "r²SCAN can give a metal moments that are too large, or that the real one lacks, and can choose the wrong order."], "structure": {"cell": {"a": 4.115, "c": 11.546}, "sites": [["Fe", "2a", 0, 0, 0], ["Fe", "4e", 0, 0, 0.2481], ["Fe", "8g", 0, 0.5, 0.1281], ["Ir", "2b", 0, 0, 0.5]], "relaxed_in": "r²SCAN", "starting_structure": "a calculated one from the Alexandria database"}, "values": {"unscreened_plasma_energy_of_free_electrons_eV": 4.46, "least_unscreened_plasma_energy_over_polarisations_eV": 4.36, "polarisation_of_plasmon_and_onset": "none, as they are those of the mean ε", "lowest_plasmon_eV": 15.88, "interband_onset_eV": null, "reflectance_percent": {"450 nm": 49, "550 nm": 55, "633 nm": 58, "650 nm": 58}, "permittivity_at_633_nm": {"ε1": -3.4, "ε2": 22}, "dip_in_reflectance": {"wavelength_nm": 430, "reflectance_percent": 49}, "interband_ε2": {"0.5 eV": 89, "0.75 eV": 59, "1 eV": 41, "1.25 eV": 32, "1.5 eV": 27, "2 eV": 21, "3 eV": 17, "5 eV": 6.5}, "plasmonic_quality_−ε1/ε2_at_633_nm": 0.16, "colour_CIELAB": {"L*": 79, "a*": 1, "b*": 5, "C*": 5}, "sunlight_absorbed_by_an_opaque_piece_percent": 38, "daylight_through_a_10_nm_film_percent": 23, "width_of_hyperbolic_range_eV": 0.0, "absorption_of_a_small_sphere_in_water_um2_per_um3": {"400 to 700 nm": 14, "700 to 1350 nm": 4.7}, "mean_interband_ε2_from_800_to_2500_nm": 46}, "ground_state": {"method": "r²SCAN", "program": "dft", "energy_above_hull_meV_per_atom": 0, "magnetic_order": "ferromagnetic"}, "notes_on_the_results": {"notes": ["The free electrons' plasma energy is 4.46 eV (4.4 across c and 4.7 along c). The mean ε₁ first rises through zero at 2.66 eV, but with an ε₂ of 16 that is too damped to count as a plasmon. The lowest zero that is sharp, or has little loss, is the plasmon at 15.88 eV.", "Up to 8 eV, the mean ε₂ of the transitions between bands has a local peak of 20 at 3.6 eV. It is already over 1 at 0.3 eV, the lowest energy that is looked at, so no onset is given. A clear window, in which it stays under 1 just above the plasmon, is looked for only where the plasmon lies under 5 eV.", "The absorption of a small sphere of it in water has no strong, clear peak between 0.5 and 5 eV, but rises to 81 μm² per μm³ by 5 eV. The sphere's plasmon needs ε₁ near −3.5 and a small ε₂.", "From 7.73 eV to 8 eV, the highest that is looked at, ε₁ is negative for one polarisation and positive for another, and that is the widest of several such stretches. But to count as hyperbolic it has to be larger in size than ε₂ in both, and no such range is 0.05 eV wide. Within that stretch it comes nearest at 7.95 eV, where ε is −0.25 + 3.6i across c and 0.26 + 3.9i along c."]}, "run_times": {"this_property": ["r²SCAN single point with independent-particle optics (8 atoms, 864 k-points, 72 empty bands, spin-polarised): 45 min on 4 vCPUs (AMD EPYC)."]}}